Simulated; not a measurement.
{"formula": "Zn2MoO4(TeO3)", "space_group": "P2_1", "property": "point defect", "of": {"defect": "Li on Zn's site", "site": ["Zn", "2a", 0.0233, 0, 0.2616]}, "method": {"name": "r²SCAN supercell at one k-point, searched from several starting structures in PBEsol, corrected for its size, and set against HSE06's band edges", "program": "VASP 6.6.1, with our DFT code for the band edges and the permittivity, and pydefect 0.10.1 for the correction", "known_error": "Twenty-four acceptors' levels were 0.26 eV from measured ones on average, and mostly too deep; formation energies were 0.5 eV off for Schottky and Frenkel pairs, nearly all in halides, and a like calculation of neutral oxygen vacancies was 0.8 eV off."}, "notes": ["Charges from +1 to −1 were calculated, in a supercell of 66 atoms whose images lie 9.6 Å apart. There, at one mean-value k-point, away from Γ, VASP relaxed eleven defect structures with PBEsol, and then, with r²SCAN, the best at each charge that the defect held. A relaxation stops, often at its first step in the second functional, once it is predicted to gain under 4 meV more in the first or 8 meV in the second, and that gain is counted. One that runs out of steps may have up to 50 meV left. The size correction (after Kumagai and Oba) uses a static permittivity of 9.0 to 11.9 by axis. Of two sites it is on the one that is lowest at a charge of −1, by 0.11 eV in PBEsol. Its other charges were started only there, and on another site its levels may differ.", "This Li has no valence electron left to give once the defect's charge is −1, so at +1 the further holes are on the host's atoms. Only the nearest neighbours are listed, so longer bonds may be left out. In such a compound of Mo, HSE06's gap may be too wide as well as too narrow, and the levels' depths err with it. The edges' error also passes into the formation energies of charged states, and of those with a shallow or localised carrier.", "The remaining notes are on the crystal's structure and ground state.", "In a wide-gap oxide of Ti, V, Nb, Ta, Mo or W, the gap in r²SCAN is typically 0 to 15% below the measured edge of absorption, by our tests."], "values": {"host_band_gap_eV": 4.8, "stable_charges": [1, -1], "transition_levels": [{"charges": "+1/-1", "above_valence_band_eV": 1.22, "below_conduction_band_eV": 3.58}], "formation_energy_with_fermi_level_at_valence_band_top_eV": {"+1": 0.46, "-1": 2.89}, "formation_energy_with_fermi_level_in_mid_gap_eV": 0.49, "growth_for_these_energies": {"favours_the_defect": "most", "chemical_potentials_from_elements_at_0_K_eV": {"Li": -3.33, "Zn": -2.34}, "in_equilibrium_with": ["O₂ gas at 1000 K and 1 bar", "solid Zn₂Te₃O₈ from the Materials Project", "solid Li₂Zn₂Mo₃O₁₂ from the Materials Project"]}}, "structure": {"cell": {"a": 5.163, "b": 8.43, "c": 7.267, "beta": 99.53}, "sites": [["Zn", "2a", 0.0233, 0, 0.2616], ["Zn", "2a", 0.4476, 0.176, 0.9859], ["Mo", "2a", 0.4227, 0.67, 0.4832], ["Te", "2a", 0.0141, 0.8886, 0.8574], ["O", "2a", 0.1882, 0.346, 0.954], ["O", "2a", 0.2057, 0.6972, 0.8689], ["O", "2a", 0.2212, 0.5204, 0.5522], ["O", "2a", 0.2454, 0.8484, 0.4473], ["O", "2a", 0.2522, 0.9891, 0.0487], ["O", "2a", 0.2872, 0.1935, 0.3453], ["O", "2a", 0.4966, 0.1096, 0.7337]], "relaxed_in": "r²SCAN", "starting_structure": "a measured one from the Crystallography Open Database"}, "ground_state": {"method": "r²SCAN", "program": "our DFT code", "energy_above_hull_meV_per_atom": 0, "magnetic_order": "none"}, "notes_on_the_results": {"notes": ["Aligned by the mean electrostatic potential, HSE06's valence-band top lies 0.64 eV below r²SCAN's, and its conduction-band bottom 0.35 eV above r²SCAN's, whose gap is 3.81 eV with the supercell's settings. These values leave out spin–orbit coupling, which hardly changes the ground state's gap. Unless it is said below, a deep level stays put while those edges move, so its depth changes by that edge's shift.", "The level (+1/−1) takes more than one electron at once (negative U), and there the charge 0 lies 0.11 eV higher with its hole self-trapped (and its self-interaction taken out).", "At a charge of −1, it has 6 O at 2.01 to 2.26 Å, where Zn had 6 O at 2.01 to 2.18 Å. At a charge of +1, it has 5 O at 1.99 to 2.36 Å, where Zn had 6 O at 2.01 to 2.18 Å (of which 1 O is now 2.54 Å away), and lies 0.3 Å off the site, and one O atom has moved 1.4 Å off its site.", "The following capture's numbers are only for information, and aren't settled, since one of its two states is never stable. At a charge of 0 the defect can capture an electron from the conduction-band bottom, which frees 3.69 eV. The atoms then move, by 3.7 amu^½ Å in mass-weighted distance, and give 1.18 eV to phonons, so the emission peaks at 2.51 eV. Of that relaxation, 0.35 eV is the correction for the cell's size, mostly for the ions' polarisation beyond it. The motion and its forces are only those within the cell. By the forces that set off that motion, the phonons' mean energy is 51 meV, and so the Huang–Rhys factor is 23. That makes the band 0.58 eV wide at half its height in the cold, and 0.66 eV at 300 K. The two states' parabolas cross 1.3 eV up, which is the classical barrier to capture without light. Any error in HSE06's gap passes into these energies. This capture is at the level (0/−1), 1.11 eV above the valence-band top and 3.69 eV below the conduction-band bottom. That isn't among the levels above, since the state at a charge of 0 misses being stable by 0.11 eV where it comes nearest. In that state the hole traps itself. 69% of its orbital is on one O, with 12% on another O nearby. The first O's bond to Te, of 1.86 Å, lengthens by 0.14 Å, its bond to Zn, of 1.95 Å, lengthens by 0.06 Å, and its bond to Li, of 2.19 Å, lengthens by 0.14 Å. Another bond of 2.67 Å, between one O and one Te, shortens by 0.34 Å.", "With the Fermi level at the valence-band top, the formation energy is 1.78 eV at a charge of 0. By these runs that charge is never stable.", "O₂ is taken as no richer than at 1000 K and 1 bar, and all else is at 0 K. With the Fermi level less than 1.91 eV below the conduction-band bottom its energy is below zero, so it would form until it had pushed the Fermi level back."]}, "run_times": {"this_property": ["Our DFT code, r²SCAN single point (22 atoms, 36 k-points): 15 s on 4 vCPUs (AMD EPYC).", "Our DFT code, HSE06 single point with band energies (22 atoms, 20 k-points, bands at 1 k-point): 78 s on 16 vCPUs (AMD EPYC).", "Our DFT code, r²SCAN single point with band energies (22 atoms, 72 k-points, bands at 4 k-points): 12 s on 16 vCPUs (AMD EPYC).", "Our DFT code, r²SCAN DFPT Γ-point phonons, permittivity and Born charges with their ground state (22 atoms, 36 k-points, further k-points of its own for the field's response): 92 s on 16 vCPUs (AMD EPYC).", "pydefect, finite-size charge corrections, 19 runs: 2 to 4 s each on 4 vCPUs (AMD EPYC), summing to 46 s.", "Its runs, timed or not, include those on the perfect crystal, and any on an element, but not those behind its hull of competing phases."]}}